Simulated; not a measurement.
{"material": "amorphous Ti₈₈Al₁₂ oxide", "nominal_atomic_percent": {"Al": 4.08, "O": 65.99, "Ti": 29.93}, "how_its_cells_were_made": "The learned potential PET-MAD-S 1.6 cooled 6 melts of about 100 atoms (starting temperature 2800 to 3300 K) at 61 to 72 K/ps, with its pressure corrected to DFT's, to 45% of their starting temperature, and then to 300 K in a few ps. VASP, in r²SCAN+rVV10 without spin, then relaxed each glass's atoms and volume at 0 K. Springs kept the hot anions from pairing. So fast a quench leaves more disorder than a real glass has, and the composition may really crystallise or unmix.", "cell": "Number 1 of 6. One cell's values scatter about the glass's.", "atoms_in_the_cell": {"Al": 4, "O": 66, "Ti": 30}, "structure": {"method": "A learned potential's quench, last relaxed in r²SCAN+rVV10 by our DFT code.", "cubic_cell_side_angstrom": 10.505, "positions_angstrom": {"Al": [[1.2, 9.71, 6.2], [2.82, 4.47, 3.82], [7.1, 4.38, 8.18], [10.35, 5.23, 3.79]], "O": [[3.87, 4.72, 5.26], [3.23, 3.61, 7.98], [1.21, 2.12, 8.71], [8.6, 5.24, 8.08], [8.74, 4.29, 3.47], [9.75, 7.25, 0.69], [8.3, 5.36, 0.85], [6.64, 3.11, 4.7], [4.23, 3.18, 0.0], [3.68, 5.96, 9.78], [1.55, 0.31, 4.85], [9.2, 9.5, 3.7], [6.82, 8.79, 5.06], [9.98, 9.23, 9.3], [7.73, 9.66, 7.58], [6.7, 0.78, 6.02], [4.09, 1.87, 5.53], [6.16, 2.08, 1.0], [2.84, 0.33, 2.39], [5.56, 10.04, 1.42], [1.63, 10.26, 7.76], [1.76, 2.36, 0.88], [1.6, 8.09, 5.76], [9.74, 4.84, 5.58], [5.33, 6.73, 0.94], [6.82, 0.56, 9.49], [3.62, 4.86, 2.27], [8.32, 9.76, 0.98], [4.54, 2.25, 3.1], [10.41, 0.96, 0.21], [3.44, 8.0, 2.12], [1.93, 9.85, 10.29], [1.64, 6.67, 0.67], [4.16, 7.35, 4.98], [1.57, 5.65, 4.24], [9.32, 1.95, 4.9], [9.14, 7.46, 6.44], [9.98, 10.06, 6.02], [1.28, 5.64, 7.0], [9.67, 3.65, 0.0], [2.07, 2.91, 3.92], [7.06, 3.23, 9.53], [9.12, 1.08, 8.34], [0.26, 1.21, 2.69], [3.88, 0.76, 9.43], [0.13, 6.46, 9.09], [5.83, 7.31, 6.9], [6.43, 4.39, 1.95], [9.44, 6.7, 3.33], [0.33, 4.53, 2.07], [7.33, 8.06, 9.68], [4.09, 9.6, 6.98], [6.33, 5.73, 9.25], [7.48, 7.45, 2.09], [3.53, 6.44, 7.36], [7.05, 0.68, 3.36], [6.66, 5.89, 4.44], [4.56, 10.12, 4.23], [4.59, 8.47, 9.28], [2.05, 7.95, 8.87], [5.76, 4.65, 6.99], [0.43, 9.09, 1.65], [8.55, 2.1, 1.6], [1.46, 4.57, 9.86], [5.53, 2.17, 7.87], [7.86, 3.04, 7.02]], "Ti": [[4.95, 6.87, 8.59], [1.26, 0.18, 1.27], [10.48, 2.69, 1.4], [4.39, 3.29, 6.76], [7.68, 5.73, 2.95], [5.34, 1.77, 9.69], [2.37, 3.02, 9.7], [6.98, 6.7, 0.29], [2.07, 6.08, 8.73], [8.16, 9.61, 9.48], [0.75, 8.18, 10.3], [5.37, 5.98, 5.67], [5.91, 1.5, 4.54], [7.17, 0.54, 1.62], [0.24, 0.61, 8.9], [7.75, 3.48, 0.69], [5.09, 8.86, 5.66], [3.51, 6.44, 1.14], [2.93, 1.39, 4.09], [9.19, 8.29, 2.25], [8.43, 3.43, 5.26], [4.22, 9.58, 2.47], [9.87, 5.98, 7.18], [4.9, 3.39, 1.75], [7.36, 1.29, 7.64], [10.15, 0.48, 4.27], [3.27, 9.64, 8.68], [10.38, 5.45, 0.35], [8.37, 9.01, 6.01], [2.41, 6.56, 5.77]]}}, "density": {"method": "The volume that VASP's r²SCAN+rVV10 gave after the learned potential's quench.", "known_error": "It was 4% from the measured density (root mean square) in 45 oxide glasses and dense films.", "g_per_cm3": 3.72}, "thermal_conductivity": {"method": "Calculated by the harmonic theory of Allen and Feldman, in r²SCAN+rVV10 without spin, by our plane-wave PAW DFT code. That relaxed the cell's atoms again at its volume, to 0.003 eV/Å, and found its force constants by perturbation theory, at 500 eV and Γ. They were interpolated to 4×4×4 wavevectors, with the long-ranged forces of the Born charges. A mode's diffusivity sums its couplings to the others by the heat flux, and we gave that sum's delta function a Gaussian's standard deviation of 1.3 meV, which is four spacings of the lower half of the modes. The modes have Bose–Einstein statistics, and the structure is frozen at every temperature. Anharmonicity, the long free paths of sound waves, any electrons' heat and a film's interfaces are left out.", "known_error": "It usually reads low, and it failed its check on films. For about 55 bulk oxide glasses at room temperature, it gave a median 0.8 of the measured value, and 0.65 to 1.1 for eight in ten. About a quarter of those were measured as diffusivities, which we multiplied by our own heat capacities. For 19 oxide and nitride films the median was 0.8 too, but that range was 0.5 to 1.6, and it predicted the changes between one laboratory's films no better than assuming none. In–Zn and In–Ga–Zn oxides read 0.45 to 0.75, and no oxide of Hf or Zr could be checked. Other temperatures are nearly unchecked, and the cold values can be much lower still, as Si₃N₄'s was at 100 K.", "cautions": ["Some of these results are doubtful; see the notes after them."], "at_300_k_w_per_m_k": 1.21, "along_x_y_and_z_at_300_k_w_per_m_k": [1.24, 1.28, 1.12], "by_temperature_w_per_m_k": {"100 K": 0.544, "150 K": 0.798, "200 K": 0.984, "250 K": 1.12, "300 K": 1.21, "400 K": 1.34, "500 K": 1.41, "600 K": 1.45}, "notes_on_the_results": {"cautions": ["In this cell, some interpolated modes away from Γ are imaginary, and are left out."]}}, "dielectric_response": {"method": "Perturbation theory in r²SCAN+rVV10 by our DFT code, on a shifted 2×2×2 mesh, with the ions' part from the harmonic modes at Γ. One soft mode can dominate that part in a cell.", "known_error": "These weren't themselves checked against measurements. In 356 oxide cells both constants were a median 2% above those of a method in VASP, whose static constant erred by about 25% against measured oxides. That one was 1.6 to 1.8 times too high for five of nine films with much La or Zr, and only 0.4 to 0.6 of the four highest measured constants, those of Nb₂O₅, SrTa₂O₆, LaLuO₃ and a bismuth borate.", "electronic_dielectric_constant": 5.12, "static_dielectric_constant": 25.0, "mean_born_charges_e": {"Al": 3.37, "O": -2.55, "Ti": 5.16}}, "run_times": ["r²SCAN+rVV10 relaxation, perturbation theory with a field and Allen–Feldman sums in our DFT code (100 atoms): 628 s on 16 vCPUs (AMD EPYC)."]}